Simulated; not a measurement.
{"formula": "AgZnInTe3", "space_group": "Cm", "property": "dielectric response", "method": {"name": "r²SCAN perturbation theory for the field, and r²SCAN+rVV10 finite displacements for the vibrations, at 0 K", "program": "dft"}, "notes": ["In our tests on crystals that have gaps under 1.5 eV and no Pb or Bi, the electronic permittivity was up to 40% off.", "The indices and the reflectance, at normal incidence, hold well below the gap and above the vibrations, and the polarisability is by Clausius and Mossotti's relation. A single permittivity is a mean over directions, and the single index and the reflectance follow from the mean electronic permittivity. The principal indices are listed lowest first, and the birefringence is their spread.", "Tensors have x along a and y in the plane of a and b, and a Born tensor is that of the atom at its site's listed position, with a row for each direction of the field. An element's sites are numbered in the structure's order.", "The listed frequencies are harmonic, at Γ and transverse, with each degenerate set given once. Stability away from Γ wasn't calculated.", "The static permittivity is for a cell that keeps its shape, so it leaves out any part from a piezoelectric strain.", "The values leave out spin–orbit coupling.", "The remaining notes are on the crystal's structure and ground state.", "r²SCAN+rVV10 puts Cu's and Ag's filled d levels too high, so such a compound's gap is typically 0.6 to 1.1 eV too narrow, and can close.", "With spin–orbit coupling a gap in r²SCAN+rVV10 is usually too narrow, so it needn't be nearer the real one than the gap without."], "caution": "Some of these results are doubtful; see the notes after them.", "values": {"static_permittivity": 11.6, "electronic_permittivity": 9.14, "ionic_permittivity": 2.51, "refractive_index": 3.02, "principal_refractive_indices": [3.006, 3.023, 3.043], "birefringence": 0.037, "reflectance_below_the_gap": 0.253, "electronic_polarisability_Å3_per_formula_unit": 33.1, "static_permittivity_tensor": [[11.3, 0, 0], [0, 12.0, 0], [0, 0, 11.6]], "electronic_permittivity_tensor": [[9.14, 0, -0.02], [0, 9.03, 0], [-0.02, 0, 9.26]], "born_charges_e": [{"site": "Ag", "mean": 1.1, "tensor": [[1.03, 0, -0.06], [0, 1.12, 0], [0.01, 0, 1.16]]}, {"site": "Zn", "mean": 2.11, "tensor": [[2.12, 0, -0.23], [0, 2.16, 0], [0.3, 0, 2.04]]}, {"site": "In", "mean": 2.73, "tensor": [[2.71, 0, 0.19], [0, 2.86, 0], [-0.08, 0, 2.63]]}, {"site": "Te1", "mean": -2.07, "tensor": [[-1.44, 0, -0.12], [0, -2.47, 0], [-0.23, 0, -2.29]]}, {"site": "Te2", "mean": -1.86, "tensor": [[-2.39, 0, -0.1], [0, -1.38, 0], [-0.19, 0, -1.81]]}, {"site": "Te3", "mean": -2.02, "tensor": [[-2.04, 0, 0.32], [0, -2.28, 0], [0.2, 0, -1.73]]}], "infrared_active_frequencies_cm-1": [29, 47, 54, 61, 109, 114, 125, 135, 137, 152, 162, 167, 172, 179, 189], "permittivity_that_each_adds": [0.03, 0.03, 0.0, 0.02, 0.06, 0.07, 0.12, 0.01, 0.22, 0.38, 0.41, 0.33, 0.47, 0.11, 0.24], "other_optical_frequencies_cm-1": [], "highest_polar_longitudinal_frequency_cm-1": 200}, "structure": {"cell": {"a": 14.823, "b": 4.45, "c": 6.367, "beta": 115.52}, "sites": [["Ag", "2a", 0, 0, 0], ["Zn", "2a", 0.3389, 0, 0.3382], ["In", "2a", 0.6688, 0, 0.6552], ["Te", "2a", 0.1746, 0, 0.9364], ["Te", "2a", 0.4945, 0, 0.2489], ["Te", "2a", 0.8377, 0, 0.5656]], "relaxed_in": "r²SCAN+rVV10", "starting_structure": "a calculated one, made by putting other elements into a structure from the Materials Project or the Crystallography Open Database and relaxing it with the learned potential PET-OMat"}, "ground_state": {"method": "r²SCAN+rVV10", "program": "dft", "energy_above_hull_meV_per_atom": 14, "magnetic_order": "none"}, "notes_on_the_results": {"notes": ["The least direct gap is only 0.57 eV in r²SCAN, whose gaps are usually too narrow, so the electronic permittivity and the figures that follow from it may be too large. In our tests r²SCAN's ε∞ was 7% above measurement in GaAs, but 29% in Cu₂O, whose band edge has d states.", "Of the 2.51 that the ions add to the mean permittivity, 0.47 comes from the vibration at 172 cm⁻¹ (kinetic energy 46% Te, 42% In and 12% Zn), 0.41 from that at 162 cm⁻¹ (56% Zn, 30% Te and 13% In) and 0.38 from that at 152 cm⁻¹ (54% Te and 45% In). The lowest vibration that adds 0.1 or more is at 125 cm⁻¹ (66% Te and 29% Ag), and adds 0.12. The polar vibrations' mean frequency, weighted by what each adds and taken over inverse squares, is 155 cm⁻¹. That leaves out those under 109 cm⁻¹, which together add only 0.09.", "The lowest optical vibration's kinetic energy is 45% Te and 39% Ag, and the highest one's 47% Zn, 43% Te and 10% In."], "on_the_method": {"known_error": "In our tests against measurements, in r²SCAN, electronic permittivities over 5, in transition metals' compounds, were typically 16% too high (12 crystals), and static ones under 20 in those compounds were 13% off (10, mostly measured at room temperature)."}}, "run_times": {"this_property": ["r²SCAN+rVV10 finite-difference Γ-point phonons with their ground state (6 atoms, 192 k-points): 8 s on one H100 GPU.", "r²SCAN DFPT permittivity and Born charges with their ground state (6 atoms, 192 k-points, further k-points of its own for the field's response): 6 s on one H100 GPU.", "Together these used 14 s of an H100."]}}